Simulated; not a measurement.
{"material": "amorphous Lu₀.₇Mg₀.₃O₁.₃₅ on 4H-SiC", "family": "amorphous insulators on GaN and silicon carbide", "design": {"channel": "4H-SiC", "host": "Lu", "guest": "Mg", "share": 0.3, "nitrogen": 0}, "what": "one periodic stack of amorphous Lu₀.₇Mg₀.₃O₁.₃₅ and 4H-SiC(0001), with two interfaces", "formula": "Lu30Mg13C120H24O70Si120", "method": "Quenched from the melt with the learned potential PET-MAD, and partly relaxed in r²SCAN with the channel's inner planes held. The barriers use this stack's line-up, HSE06 edges for the channel, and dielectric-dependent PBE0 edges for the vibrating glass. The channel is two mirrored halves, whose backs are capped with hydrogen and face each other across a gap.", "check_against_measurements": {"summary": "Barriers for holes were compared with 18 photoemission values from three groups, mostly of simple oxides on GaN. A change of insulator within one group's values was 0.63 eV off, against 1.03 eV for predicting no change, but among the metal oxides alone it was hardly better than predicting no change. Barriers for electrons failed the same check (1.6 eV off, no better than no change), and oxynitrides, the interface's own dipole and the other properties are unchecked.", "properties": {"barrier for holes": {"bar": "missed, with an error in a change of 0.63 eV, where 0.5 was allowed and predicting no change gives 1.03", "least_change_taken_as_resolved": "0.65 eV"}}, "failed": {"barrier for electrons": "an error in a change of 1.63 eV, against a bar of 0.50 and 1.60 for predicting no change"}}, "known_limit": "Against 12 measured cases on GaN and SiC, ten of this method's conduction edges were within about 0.8 eV, as often high as low. MgO's was about 3 eV too low, and that of an oxide of Al and Ti 1.5 eV too high. So a change in the barrier for electrons between insulators was no better than predicting none.", "caveats": ["By our own rule, a cell is partly crystallised if its cations' strongest Bragg peak is over half a perfect crystal's. Glassy ones have 0.15 to 0.4 of it, and some lie between.", "The hybrid's gaps of these glasses can miss those of real films by about 2 eV either way. Silica's is 9.9 eV against a measured 8.9 (Afanas'ev and Stesmans, 2000), and MgO's barriers on GaN are 2.3 eV for holes and 0.1 for electrons, against a measured 1.2 and 2.8 (Supardan and colleagues, 2019)."], "quench_ps": 13.8, "partly_crystallised": false, "strongest_bragg_peak_of_the_cations": 0.276, "barriers_ev": {"electrons": -0.126, "holes": 2.648}, "r2scan_gap_at_one_k_point_ev": 1.783, "largest_force_left_ev_angstrom": 0.087, "structure_from_learned_potential": {"lattice_angstrom": [[9.228, 5.328, 0.0], [-9.228, 5.328, 0.0], [0.0, 0.0, 46.639]], "sites_fractional": [["Si", 0.0046, 0.5088, 0.5877], ["Si", 0.1683, 0.8388, 0.5881], ["Si", 0.9966, 0.0014, 0.5885], ["Si", 0.1686, 0.3401, 0.5884], ["Si", 0.3353, 0.6727, 0.5863], ["Si", 0.3309, 0.1702, 0.5879], ["Si", 0.5046, 0.501, 0.5881], ["Si", 0.6646, 0.8384, 0.5872], ["Si", 0.5025, 0.0041, 0.5876], ["Si", 0.667, 0.331, 0.5862], ["Si", 0.8306, 0.6658, 0.5898], ["Si", 0.8366, 0.1726, 0.5885], ["C", 0.1686, 0.6728, 0.5735], ["C", 0.3344, 0.0048, 0.5744], ["C", 0.1639, 0.1699, 0.5749], ["C", 0.3367, 0.5031, 0.5748], ["C", 0.4998, 0.8376, 0.5733], ["C", 0.4999, 0.3339, 0.574], ["C", 0.6678, 0.6697, 0.5747], ["C", 0.834, 0.0045, 0.5744], ["C", 0.6695, 0.167, 0.5734], ["C", 0.8342, 0.503, 0.5748], ["C", 0.9979, 0.8341, 0.5756], ["C", 0.0028, 0.3395, 0.5748], ["Si", 0.1668, 0.6678, 0.5334], ["Si", 0.3335, 0.0008, 0.5339], ["Si", 0.1658, 0.1671, 0.534], ["Si", 0.3339, 0.5002, 0.5339], ["Si", 0.5, 0.8342, 0.5333], ["Si", 0.4996, 0.3332, 0.5336], ["Si", 0.6671, 0.667, 0.534], ["Si", 0.8336, 0.001, 0.5339], ["Si", 0.6672, 0.1662, 0.5334], ["Si", 0.8337, 0.5011, 0.5339], ["Si", 0.9991, 0.8331, 0.5343], ["Si", 0.0004, 0.3342, 0.534], ["C", 0.1667, 0.5, 0.5202], ["C", 0.3333, 0.8333, 0.5202], ["C", 0.1667, 1.0, 0.5202], ["C", 0.3333, 0.3333, 0.5202], ["C", 0.5, 0.6667, 0.5202], ["C", 0.5, 0.1667, 0.5202], ["C", 0.6667, 0.5, 0.5202], ["C", 0.8333, 0.8333, 0.5202], ["C", 0.6667, 1.0, 0.5202], ["C", 0.8333, 0.3333, 0.5202], ["C", 0.0, 0.6667, 0.5202], ["C", 0.0, 0.1667, 0.5202], ["Si", 0.1667, 0.5, 0.4796], ["Si", 0.3333, 0.8333, 0.4796], ["Si", 0.1667, 1.0, 0.4796], ["Si", 0.3333, 0.3333, 0.4796], ["Si", 0.5, 0.6667, 0.4796], ["Si", 0.5, 0.1667, 0.4796], ["Si", 0.6667, 0.5, 0.4796], ["Si", 0.8333, 0.8333, 0.4796], ["Si", 0.6667, 1.0, 0.4796], ["Si", 0.8333, 0.3333, 0.4796], ["Si", 0.0, 0.6667, 0.4796], ["Si", 0.0, 0.1667, 0.4796], ["C", 0.1667, 0.6667, 0.4661], ["C", 0.3333, 0.0, 0.4661], ["C", 0.1667, 0.1667, 0.4661], ["C", 0.3333, 0.5, 0.4661], ["C", 0.5, 0.8333, 0.4661], ["C", 0.5, 0.3333, 0.4661], ["C", 0.6667, 0.6667, 0.4661], ["C", 0.8333, 0.0, 0.4661], ["C", 0.6667, 0.1667, 0.4661], ["C", 0.8333, 0.5, 0.4661], ["C", 0.0, 0.8333, 0.4661], ["C", 0.0, 0.3333, 0.4661], ["Si", 0.1667, 0.6667, 0.4256], ["Si", 0.3333, 0.0, 0.4256], ["Si", 0.1667, 0.1667, 0.4256], ["Si", 0.3333, 0.5, 0.4256], ["Si", 0.5, 0.8333, 0.4256], ["Si", 0.5, 0.3333, 0.4256], ["Si", 0.6667, 0.6667, 0.4256], ["Si", 0.8333, 0.0, 0.4256], ["Si", 0.6667, 0.1667, 0.4256], ["Si", 0.8333, 0.5, 0.4256], ["Si", 0.0, 0.8333, 0.4256], ["Si", 0.0, 0.3333, 0.4256], ["C", 1.0, 0.5, 0.4122], ["C", 0.1667, 0.8333, 0.4122], ["C", 0.0, 0.0, 0.4122], ["C", 0.1667, 0.3333, 0.4122], ["C", 0.3333, 0.6667, 0.4122], ["C", 0.3333, 0.1667, 0.4122], ["C", 0.5, 0.5, 0.4122], ["C", 0.6667, 0.8333, 0.4122], ["C", 0.5, 1.0, 0.4122], ["C", 0.6667, 0.3333, 0.4122], ["C", 0.8333, 0.6667, 0.4122], ["C", 0.8333, 0.1667, 0.4122], ["Si", 1.0, 0.5, 0.3716], ["Si", 0.1667, 0.8333, 0.3716], ["Si", 0.0, 0.0, 0.3716], ["Si", 0.1667, 0.3333, 0.3716], ["Si", 0.3333, 0.6667, 0.3716], ["Si", 0.3333, 0.1667, 0.3716], ["Si", 0.5, 0.5, 0.3716], ["Si", 0.6667, 0.8333, 0.3716], ["Si", 0.5, 1.0, 0.3716], ["Si", 0.6667, 0.3333, 0.3716], ["Si", 0.8333, 0.6667, 0.3716], ["Si", 0.8333, 0.1667, 0.3716], ["C", 0.1667, 0.6667, 0.3581], ["C", 0.3333, 0.0, 0.3581], ["C", 0.1667, 0.1667, 0.3581], ["C", 0.3333, 0.5, 0.3581], ["C", 0.5, 0.8333, 0.3581], ["C", 0.5, 0.3333, 0.3581], ["C", 0.6667, 0.6667, 0.3581], ["C", 0.8333, 0.0, 0.3581], ["C", 0.6667, 0.1667, 0.3581], ["C", 0.8333, 0.5, 0.3581], ["C", 0.0, 0.8333, 0.3581], ["C", 0.0, 0.3333, 0.3581], ["H", 0.1667, 0.6667, 0.3352], ["H", 0.3333, 0.0, 0.3352], ["H", 0.1667, 0.1667, 0.3352], ["H", 0.3333, 0.5, 0.3352], ["H", 0.5, 0.8333, 0.3352], ["H", 0.5, 0.3333, 0.3352], ["H", 0.6667, 0.6667, 0.3352], ["H", 0.8333, 0.0, 0.3352], ["H", 0.6667, 0.1667, 0.3352], ["H", 0.8333, 0.5, 0.3352], ["H", 0.0, 0.8333, 0.3352], ["H", 0.0, 0.3333, 0.3352], ["Si", 0.9996, 0.5043, 0.9988], ["Si", 0.1665, 0.8364, 0.0007], ["Si", 0.996, 0.9994, 0.0005], ["Si", 0.1638, 0.3364, 0.9998], ["Si", 0.3346, 0.6714, 0.0007], ["Si", 0.3314, 0.1659, 0.9999], ["Si", 0.4977, 0.5013, 0.9993], ["Si", 0.6623, 0.8373, 0.0006], ["Si", 0.4975, 0.0044, 0.001], ["Si", 0.6642, 0.3346, 0.9977], ["Si", 0.8332, 0.6692, 0.0012], ["Si", 0.8292, 0.167, 0.9992], ["C", 0.166, 0.6683, 0.0134], ["C", 0.3312, 0.0022, 0.0143], ["C", 0.165, 0.1688, 0.0128], ["C", 0.3322, 0.502, 0.0132], ["C", 0.498, 0.8372, 0.0142], ["C", 0.4975, 0.3347, 0.0127], ["C", 0.6643, 0.6686, 0.0129], ["C", 0.8307, 0.0009, 0.0137], ["C", 0.6651, 0.1698, 0.0133], ["C", 0.832, 0.5007, 0.0126], ["C", 0.999, 0.8347, 0.0143], ["C", 0.9977, 0.3361, 0.0125], ["Si", 0.1664, 0.6667, 0.0539], ["Si", 0.333, 0.0006, 0.0543], ["Si", 0.1666, 0.1673, 0.0537], ["Si", 0.3331, 0.5, 0.0539], ["Si", 0.4998, 0.8342, 0.0544], ["Si", 0.4997, 0.3335, 0.0535], ["Si", 0.6661, 0.6668, 0.0538], ["Si", 0.8327, 0.0002, 0.054], ["Si", 0.6666, 0.1676, 0.0537], ["Si", 0.8331, 0.4995, 0.0535], ["Si", 0.9999, 0.8335, 0.0544], ["Si", 0.9995, 0.334, 0.0535], ["C", 0.1667, 0.5, 0.0674], ["C", 0.3333, 0.8333, 0.0674], ["C", 0.1667, 1.0, 0.0674], ["C", 0.3333, 0.3333, 0.0674], ["C", 0.5, 0.6667, 0.0674], ["C", 0.5, 0.1667, 0.0674], ["C", 0.6667, 0.5, 0.0674], ["C", 0.8333, 0.8333, 0.0674], ["C", 0.6667, 1.0, 0.0674], ["C", 0.8333, 0.3333, 0.0674], ["C", 0.0, 0.6667, 0.0674], ["C", 0.0, 0.1667, 0.0674], ["Si", 0.1667, 0.5, 0.108], ["Si", 0.3333, 0.8333, 0.108], ["Si", 0.1667, 1.0, 0.108], ["Si", 0.3333, 0.3333, 0.108], ["Si", 0.5, 0.6667, 0.108], ["Si", 0.5, 0.1667, 0.108], ["Si", 0.6667, 0.5, 0.108], ["Si", 0.8333, 0.8333, 0.108], ["Si", 0.6667, 1.0, 0.108], ["Si", 0.8333, 0.3333, 0.108], ["Si", 0.0, 0.6667, 0.108], ["Si", 0.0, 0.1667, 0.108], ["C", 0.1667, 0.6667, 0.1215], ["C", 0.3333, 0.0, 0.1215], ["C", 0.1667, 0.1667, 0.1215], ["C", 0.3333, 0.5, 0.1215], ["C", 0.5, 0.8333, 0.1215], ["C", 0.5, 0.3333, 0.1215], ["C", 0.6667, 0.6667, 0.1215], ["C", 0.8333, 0.0, 0.1215], ["C", 0.6667, 0.1667, 0.1215], ["C", 0.8333, 0.5, 0.1215], ["C", 0.0, 0.8333, 0.1215], ["C", 0.0, 0.3333, 0.1215], ["Si", 0.1667, 0.6667, 0.162], ["Si", 0.3333, 0.0, 0.162], ["Si", 0.1667, 0.1667, 0.162], ["Si", 0.3333, 0.5, 0.162], ["Si", 0.5, 0.8333, 0.162], ["Si", 0.5, 0.3333, 0.162], ["Si", 0.6667, 0.6667, 0.162], ["Si", 0.8333, 0.0, 0.162], ["Si", 0.6667, 0.1667, 0.162], ["Si", 0.8333, 0.5, 0.162], ["Si", 0.0, 0.8333, 0.162], ["Si", 0.0, 0.3333, 0.162], ["C", 1.0, 0.5, 0.1753], ["C", 0.1667, 0.8333, 0.1753], ["C", 0.0, 0.0, 0.1753], ["C", 0.1667, 0.3333, 0.1753], ["C", 0.3333, 0.6667, 0.1753], ["C", 0.3333, 0.1667, 0.1753], ["C", 0.5, 0.5, 0.1753], ["C", 0.6667, 0.8333, 0.1753], ["C", 0.5, 1.0, 0.1753], ["C", 0.6667, 0.3333, 0.1753], ["C", 0.8333, 0.6667, 0.1753], ["C", 0.8333, 0.1667, 0.1753], ["Si", 1.0, 0.5, 0.2159], ["Si", 0.1667, 0.8333, 0.2159], ["Si", 0.0, 0.0, 0.2159], ["Si", 0.1667, 0.3333, 0.2159], ["Si", 0.3333, 0.6667, 0.2159], ["Si", 0.3333, 0.1667, 0.2159], ["Si", 0.5, 0.5, 0.2159], ["Si", 0.6667, 0.8333, 0.2159], ["Si", 0.5, 1.0, 0.2159], ["Si", 0.6667, 0.3333, 0.2159], ["Si", 0.8333, 0.6667, 0.2159], ["Si", 0.8333, 0.1667, 0.2159], ["C", 0.1667, 0.6667, 0.2295], ["C", 0.3333, 0.0, 0.2295], ["C", 0.1667, 0.1667, 0.2295], ["C", 0.3333, 0.5, 0.2295], ["C", 0.5, 0.8333, 0.2295], ["C", 0.5, 0.3333, 0.2295], ["C", 0.6667, 0.6667, 0.2295], ["C", 0.8333, 0.0, 0.2295], ["C", 0.6667, 0.1667, 0.2295], ["C", 0.8333, 0.5, 0.2295], ["C", 0.0, 0.8333, 0.2295], ["C", 0.0, 0.3333, 0.2295], ["H", 0.1667, 0.6667, 0.2524], ["H", 0.3333, 0.0, 0.2524], ["H", 0.1667, 0.1667, 0.2524], ["H", 0.3333, 0.5, 0.2524], ["H", 0.5, 0.8333, 0.2524], ["H", 0.5, 0.3333, 0.2524], ["H", 0.6667, 0.6667, 0.2524], ["H", 0.8333, 0.0, 0.2524], ["H", 0.6667, 0.1667, 0.2524], ["H", 0.8333, 0.5, 0.2524], ["H", 0.0, 0.8333, 0.2524], ["H", 0.0, 0.3333, 0.2524], ["O", 0.3345, 0.6752, 0.6212], ["Mg", 0.0928, 0.2948, 0.8813], ["O", 0.66, 0.8461, 0.6216], ["Lu", 0.3479, 0.0195, 0.65], ["O", 0.5007, 0.1696, 0.7339], ["Lu", 0.7956, 0.8217, 0.6489], ["O", 0.0288, 0.2661, 0.7953], ["O", 0.1834, 0.542, 0.6772], ["O", 0.7742, 0.8848, 0.9139], ["O", 0.2726, 0.4415, 0.9063], ["O", 0.1885, 0.8754, 0.7368], ["O", 0.5274, 0.2058, 0.6714], ["Lu", 0.2232, 0.7235, 0.7131], ["O", 0.0257, 0.8069, 0.8534], ["O", 0.1763, 0.8438, 0.6231], ["O", 0.3053, 0.7253, 0.9093], ["Lu", 0.3268, 0.3237, 0.9374], ["Lu", 0.6704, 0.4446, 0.6538], ["O", 0.7256, 0.0491, 0.8407], ["O", 0.8178, 0.3753, 0.6709], ["O", 0.3435, 0.6791, 0.9653], ["Mg", 0.2607, 0.1726, 0.8803], ["O", 0.5619, 0.0573, 0.9094], ["O", 0.3333, 0.78, 0.8485], ["O", 0.574, 0.7092, 0.6746], ["Mg", 1.0, 0.6873, 0.9453], ["O", 0.8275, 0.1593, 0.9649], ["O", 0.9134, 0.2292, 0.9004], ["Lu", 0.2159, 0.8442, 0.8751], ["O", 0.326, 0.5426, 0.8002], ["O", 0.0305, 0.2284, 0.683], ["O", 0.1596, 0.5348, 0.7429], ["O", 0.665, 0.3158, 0.6205], ["Mg", 0.5151, 0.8614, 0.685], ["Mg", 0.5495, 0.577, 0.7053], ["Lu", 0.0938, 0.13, 0.7748], ["O", 0.3273, 0.1546, 0.964], ["O", 0.497, 0.5064, 0.9634], ["O", 0.8155, 0.656, 0.6258], ["Mg", 0.5237, 0.1742, 0.9393], ["O", 0.1373, 0.4611, 0.8578], ["Lu", 0.8081, 0.7932, 0.7821], ["Mg", 0.1475, 0.989, 0.9428], ["O", 0.6467, 0.8345, 0.9654], ["O", 0.9366, 0.4651, 0.7941], ["O", 0.0226, 0.5286, 0.6226], ["O", 0.5134, 0.4942, 0.6235], ["Lu", 0.692, 0.2569, 0.708], ["O", 0.7224, 0.3432, 0.8577], ["Lu", 0.1861, 0.5322, 0.9377], ["Mg", 0.9246, 0.1138, 0.828], ["Lu", 0.0817, 0.9672, 0.7158], ["O", 0.8441, 0.1879, 0.6238], ["O", 0.9961, 0.9954, 0.9657], ["Mg", 0.1093, 0.9879, 0.8317], ["Mg", 0.975, 0.3803, 0.7613], ["O", 0.6276, 0.451, 0.7], ["O", 0.1623, 0.84, 0.9659], ["Lu", 0.5292, 0.8662, 0.8227], ["O", 0.9204, 0.9577, 0.7476], ["O", 0.9445, 0.965, 0.8073], ["O", 0.1731, 0.3498, 0.6246], ["O", 0.654, 0.3316, 0.9634], ["Lu", 0.8584, 0.0718, 0.7091], ["O", 0.2431, 0.0855, 0.7966], ["O", 0.9864, 0.9972, 0.6242], ["O", 0.605, 0.7623, 0.7893], ["O", 0.1414, 0.1377, 0.9159], ["O", 0.3415, 0.3845, 0.6796], ["Lu", 0.6003, 0.4158, 0.879], ["O", 0.2283, 0.0725, 0.6814], ["Lu", 0.4062, 0.2543, 0.7055], ["Mg", 0.1908, 0.6918, 0.6436], ["O", 0.4128, 0.5102, 0.7353], ["Lu", 0.917, 0.0906, 0.9336], ["Lu", 0.8919, 0.8139, 0.8855], ["O", 0.8626, 0.2485, 0.7321], ["Lu", 0.4023, 0.6759, 0.7618], ["O", 0.4353, 0.7949, 0.7231], ["Lu", 0.5006, 0.873, 0.9358], ["Lu", 0.344, 0.6188, 0.8732], ["Lu", 0.7348, 0.3949, 0.8116], ["Lu", 0.387, 0.0329, 0.7687], ["O", 0.539, 0.6911, 0.8497], ["O", 0.2998, 0.0497, 0.8566], ["O", 0.4484, 0.2694, 0.9078], ["Lu", 0.5148, 0.5525, 0.8164], ["O", 0.3132, 0.1675, 0.6229], ["O", 0.5497, 0.2029, 0.7989], ["O", 0.0841, 0.1403, 0.8559], ["O", 0.8372, 0.6743, 0.9657], ["O", 0.1682, 0.3485, 0.9641], ["Mg", 0.6719, 0.162, 0.6457], ["Lu", 0.9926, 0.3674, 0.653], ["Lu", 0.6834, 0.6843, 0.9407], ["O", 0.908, 0.921, 0.687], ["O", 0.7193, 0.5815, 0.8018], ["Lu", 0.2034, 0.3996, 0.7127], ["O", 0.4566, 0.3694, 0.8445], ["O", 0.0139, 0.5247, 0.963], ["Lu", 0.1454, 0.1665, 0.6517], ["O", 0.4122, 0.8651, 0.7855], ["O", 0.0579, 0.8232, 0.9125], ["O", 0.6831, 0.0611, 0.6855], ["O", 0.1898, 0.193, 0.7321], ["O", 0.7286, 0.6117, 0.9007], ["Lu", 0.7228, 0.1619, 0.8776], ["Mg", 0.4024, 0.184, 0.825], ["Lu", 0.1204, 0.4775, 0.8148], ["O", 0.509, 0.0133, 0.6227], ["O", 0.487, 0.0064, 0.966], ["O", 0.3192, 0.8347, 0.6736], ["Lu", 0.386, 0.5516, 0.649]]}, "structure_after_r2scan": {"lattice_angstrom": [[9.228, 5.328, 0.0], [-9.228, 5.328, 0.0], [0.0, 0.0, 46.639]], "sites_fractional": [["Si", 0.0036, 0.5042, 0.5877], ["Si", 0.1681, 0.8344, 0.5881], ["Si", 0.9963, 0.9975, 0.5883], ["Si", 0.1683, 0.3358, 0.5881], ["Si", 0.3353, 0.6684, 0.5865], ["Si", 0.3314, 0.1657, 0.5877], ["Si", 0.5051, 0.4972, 0.5878], ["Si", 0.664, 0.8346, 0.5871], ["Si", 0.5021, 1.0, 0.5874], ["Si", 0.6664, 0.327, 0.586], ["Si", 0.8306, 0.6618, 0.5894], ["Si", 0.8357, 0.168, 0.5881], ["C", 0.1683, 0.6687, 0.5737], ["C", 0.3341, 0.0007, 0.5744], ["C", 0.1642, 0.1662, 0.575], ["C", 0.3368, 0.4997, 0.5748], ["C", 0.4993, 0.8337, 0.5733], ["C", 0.4998, 0.3303, 0.5739], ["C", 0.6679, 0.6667, 0.5747], ["C", 0.8337, 0.0007, 0.5743], ["C", 0.6689, 0.1636, 0.5732], ["C", 0.8336, 0.4991, 0.5747], ["C", 0.9982, 0.8309, 0.5757], ["C", 0.0023, 0.3357, 0.5747], ["Si", 0.1669, 0.6672, 0.5335], ["Si", 0.3335, 0.0001, 0.5338], ["Si", 0.1657, 0.1664, 0.534], ["Si", 0.334, 0.4997, 0.5339], ["Si", 0.4998, 0.8336, 0.5333], ["Si", 0.4996, 0.3326, 0.5336], ["Si", 0.6671, 0.6666, 0.534], ["Si", 0.8334, 0.0004, 0.5338], ["Si", 0.6671, 0.1656, 0.5333], ["Si", 0.8336, 0.5004, 0.5339], ["Si", 0.9992, 0.8325, 0.5343], ["Si", 0.0003, 0.3336, 0.5339], ["C", 0.1667, 0.5, 0.5202], ["C", 0.3333, 0.8333, 0.5202], ["C", 0.1667, 1.0, 0.5202], ["C", 0.3333, 0.3333, 0.5202], ["C", 0.5, 0.6667, 0.5202], ["C", 0.5, 0.1667, 0.5202], ["C", 0.6667, 0.5, 0.5202], ["C", 0.8333, 0.8333, 0.5202], ["C", 0.6667, 1.0, 0.5202], ["C", 0.8333, 0.3333, 0.5202], ["C", 0.0, 0.6667, 0.5202], ["C", 0.0, 0.1667, 0.5202], ["Si", 0.1667, 0.5, 0.4796], ["Si", 0.3333, 0.8333, 0.4796], ["Si", 0.1667, 1.0, 0.4796], ["Si", 0.3333, 0.3333, 0.4796], ["Si", 0.5, 0.6667, 0.4796], ["Si", 0.5, 0.1667, 0.4796], ["Si", 0.6667, 0.5, 0.4796], ["Si", 0.8333, 0.8333, 0.4796], ["Si", 0.6667, 1.0, 0.4796], ["Si", 0.8333, 0.3333, 0.4796], ["Si", 0.0, 0.6667, 0.4796], ["Si", 0.0, 0.1667, 0.4796], ["C", 0.1667, 0.6667, 0.4661], ["C", 0.3333, 0.0, 0.4661], ["C", 0.1667, 0.1667, 0.4661], ["C", 0.3333, 0.5, 0.4661], ["C", 0.5, 0.8333, 0.4661], ["C", 0.5, 0.3333, 0.4661], ["C", 0.6667, 0.6667, 0.4661], ["C", 0.8333, 0.0, 0.4661], ["C", 0.6667, 0.1667, 0.4661], ["C", 0.8333, 0.5, 0.4661], ["C", 0.0, 0.8333, 0.4661], ["C", 0.0, 0.3333, 0.4661], ["Si", 0.1667, 0.6667, 0.4256], ["Si", 0.3333, 0.0, 0.4256], ["Si", 0.1667, 0.1667, 0.4256], ["Si", 0.3333, 0.5, 0.4256], ["Si", 0.5, 0.8333, 0.4256], ["Si", 0.5, 0.3333, 0.4256], ["Si", 0.6667, 0.6667, 0.4256], ["Si", 0.8333, 0.0, 0.4256], ["Si", 0.6667, 0.1667, 0.4256], ["Si", 0.8333, 0.5, 0.4256], ["Si", 0.0, 0.8333, 0.4256], ["Si", 0.0, 0.3333, 0.4256], ["C", 1.0, 0.5, 0.4122], ["C", 0.1667, 0.8333, 0.4122], ["C", 0.0, 0.0, 0.4122], ["C", 0.1667, 0.3333, 0.4122], ["C", 0.3333, 0.6667, 0.4122], ["C", 0.3333, 0.1667, 0.4122], ["C", 0.5, 0.5, 0.4122], ["C", 0.6667, 0.8333, 0.4122], ["C", 0.5, 1.0, 0.4122], ["C", 0.6667, 0.3333, 0.4122], ["C", 0.8333, 0.6667, 0.4122], ["C", 0.8333, 0.1667, 0.4122], ["Si", 1.0, 0.5, 0.3716], ["Si", 0.1667, 0.8333, 0.3716], ["Si", 0.0, 0.0, 0.3716], ["Si", 0.1667, 0.3333, 0.3716], ["Si", 0.3333, 0.6667, 0.3716], ["Si", 0.3333, 0.1667, 0.3716], ["Si", 0.5, 0.5, 0.3716], ["Si", 0.6667, 0.8333, 0.3716], ["Si", 0.5, 1.0, 0.3716], ["Si", 0.6667, 0.3333, 0.3716], ["Si", 0.8333, 0.6667, 0.3716], ["Si", 0.8333, 0.1667, 0.3716], ["C", 0.1667, 0.6667, 0.3581], ["C", 0.3333, 0.0, 0.3581], ["C", 0.1667, 0.1667, 0.3581], ["C", 0.3333, 0.5, 0.3581], ["C", 0.5, 0.8333, 0.3581], ["C", 0.5, 0.3333, 0.3581], ["C", 0.6667, 0.6667, 0.3581], ["C", 0.8333, 0.0, 0.3581], ["C", 0.6667, 0.1667, 0.3581], ["C", 0.8333, 0.5, 0.3581], ["C", 0.0, 0.8333, 0.3581], ["C", 0.0, 0.3333, 0.3581], ["H", 0.1667, 0.6667, 0.3352], ["H", 0.3333, 0.0, 0.3352], ["H", 0.1667, 0.1667, 0.3352], ["H", 0.3333, 0.5, 0.3352], ["H", 0.5, 0.8333, 0.3352], ["H", 0.5, 0.3333, 0.3352], ["H", 0.6667, 0.6667, 0.3352], ["H", 0.8333, 0.0, 0.3352], ["H", 0.6667, 0.1667, 0.3352], ["H", 0.8333, 0.5, 0.3352], ["H", 0.0, 0.8333, 0.3352], ["H", 0.0, 0.3333, 0.3352], ["Si", 1.0, 0.5015, 0.9987], ["Si", 0.1674, 0.834, 0.0008], ["Si", 0.9973, 0.9975, 0.0009], ["Si", 0.1653, 0.3329, 0.0], ["Si", 0.334, 0.6682, 0.0007], ["Si", 0.3317, 0.1626, 0.0004], ["Si", 0.4991, 0.4999, 0.9994], ["Si", 0.6638, 0.835, 0.0001], ["Si", 0.4981, 0.0014, 0.0009], ["Si", 0.6644, 0.3327, 0.9975], ["Si", 0.8351, 0.6677, 0.0009], ["Si", 0.83, 0.1658, 0.9991], ["C", 0.1663, 0.6661, 0.0134], ["C", 0.3323, 0.9994, 0.0144], ["C", 0.1656, 0.1663, 0.0132], ["C", 0.3332, 0.5002, 0.0131], ["C", 0.4989, 0.8344, 0.0138], ["C", 0.4982, 0.3331, 0.0126], ["C", 0.666, 0.6672, 0.0126], ["C", 0.8313, 0.9994, 0.0134], ["C", 0.6655, 0.1679, 0.0131], ["C", 0.8326, 0.499, 0.0123], ["C", 0.9999, 0.833, 0.0143], ["C", 0.9988, 0.3341, 0.0124], ["Si", 0.1663, 0.6662, 0.0539], ["Si", 0.3332, 1.0, 0.0544], ["Si", 0.1666, 0.1668, 0.0539], ["Si", 0.3333, 0.4997, 0.0538], ["Si", 0.4999, 0.8337, 0.0542], ["Si", 0.4997, 0.3332, 0.0535], ["Si", 0.6665, 0.6667, 0.0537], ["Si", 0.8326, 0.9997, 0.0539], ["Si", 0.6665, 0.1672, 0.0536], ["Si", 0.8332, 0.4992, 0.0534], ["Si", 0.9999, 0.8331, 0.0543], ["Si", 0.9996, 0.3337, 0.0534], ["C", 0.1667, 0.5, 0.0674], ["C", 0.3333, 0.8333, 0.0674], ["C", 0.1667, 1.0, 0.0674], ["C", 0.3333, 0.3333, 0.0674], ["C", 0.5, 0.6667, 0.0674], ["C", 0.5, 0.1667, 0.0674], ["C", 0.6667, 0.5, 0.0674], ["C", 0.8333, 0.8333, 0.0674], ["C", 0.6667, 1.0, 0.0674], ["C", 0.8333, 0.3333, 0.0674], ["C", 0.0, 0.6667, 0.0674], ["C", 0.0, 0.1667, 0.0674], ["Si", 0.1667, 0.5, 0.108], ["Si", 0.3333, 0.8333, 0.108], ["Si", 0.1667, 1.0, 0.108], ["Si", 0.3333, 0.3333, 0.108], ["Si", 0.5, 0.6667, 0.108], ["Si", 0.5, 0.1667, 0.108], ["Si", 0.6667, 0.5, 0.108], ["Si", 0.8333, 0.8333, 0.108], ["Si", 0.6667, 1.0, 0.108], ["Si", 0.8333, 0.3333, 0.108], ["Si", 0.0, 0.6667, 0.108], ["Si", 0.0, 0.1667, 0.108], ["C", 0.1667, 0.6667, 0.1215], ["C", 0.3333, 0.0, 0.1215], ["C", 0.1667, 0.1667, 0.1215], ["C", 0.3333, 0.5, 0.1215], ["C", 0.5, 0.8333, 0.1215], ["C", 0.5, 0.3333, 0.1215], ["C", 0.6667, 0.6667, 0.1215], ["C", 0.8333, 0.0, 0.1215], ["C", 0.6667, 0.1667, 0.1215], ["C", 0.8333, 0.5, 0.1215], ["C", 0.0, 0.8333, 0.1215], ["C", 0.0, 0.3333, 0.1215], ["Si", 0.1667, 0.6667, 0.162], ["Si", 0.3333, 0.0, 0.162], ["Si", 0.1667, 0.1667, 0.162], ["Si", 0.3333, 0.5, 0.162], ["Si", 0.5, 0.8333, 0.162], ["Si", 0.5, 0.3333, 0.162], ["Si", 0.6667, 0.6667, 0.162], ["Si", 0.8333, 0.0, 0.162], ["Si", 0.6667, 0.1667, 0.162], ["Si", 0.8333, 0.5, 0.162], ["Si", 0.0, 0.8333, 0.162], ["Si", 0.0, 0.3333, 0.162], ["C", 1.0, 0.5, 0.1753], ["C", 0.1667, 0.8333, 0.1753], ["C", 0.0, 0.0, 0.1753], ["C", 0.1667, 0.3333, 0.1753], ["C", 0.3333, 0.6667, 0.1753], ["C", 0.3333, 0.1667, 0.1753], ["C", 0.5, 0.5, 0.1753], ["C", 0.6667, 0.8333, 0.1753], ["C", 0.5, 1.0, 0.1753], ["C", 0.6667, 0.3333, 0.1753], ["C", 0.8333, 0.6667, 0.1753], ["C", 0.8333, 0.1667, 0.1753], ["Si", 1.0, 0.5, 0.2159], ["Si", 0.1667, 0.8333, 0.2159], ["Si", 0.0, 0.0, 0.2159], ["Si", 0.1667, 0.3333, 0.2159], ["Si", 0.3333, 0.6667, 0.2159], ["Si", 0.3333, 0.1667, 0.2159], ["Si", 0.5, 0.5, 0.2159], ["Si", 0.6667, 0.8333, 0.2159], ["Si", 0.5, 1.0, 0.2159], ["Si", 0.6667, 0.3333, 0.2159], ["Si", 0.8333, 0.6667, 0.2159], ["Si", 0.8333, 0.1667, 0.2159], ["C", 0.1667, 0.6667, 0.2295], ["C", 0.3333, 0.0, 0.2295], ["C", 0.1667, 0.1667, 0.2295], ["C", 0.3333, 0.5, 0.2295], ["C", 0.5, 0.8333, 0.2295], ["C", 0.5, 0.3333, 0.2295], ["C", 0.6667, 0.6667, 0.2295], ["C", 0.8333, 0.0, 0.2295], ["C", 0.6667, 0.1667, 0.2295], ["C", 0.8333, 0.5, 0.2295], ["C", 0.0, 0.8333, 0.2295], ["C", 0.0, 0.3333, 0.2295], ["H", 0.1667, 0.6667, 0.2524], ["H", 0.3333, 0.0, 0.2524], ["H", 0.1667, 0.1667, 0.2524], ["H", 0.3333, 0.5, 0.2524], ["H", 0.5, 0.8333, 0.2524], ["H", 0.5, 0.3333, 0.2524], ["H", 0.6667, 0.6667, 0.2524], ["H", 0.8333, 0.0, 0.2524], ["H", 0.6667, 0.1667, 0.2524], ["H", 0.8333, 0.5, 0.2524], ["H", 0.0, 0.8333, 0.2524], ["H", 0.0, 0.3333, 0.2524], ["O", 0.334, 0.667, 0.6215], ["Mg", 0.0992, 0.2511, 0.8842], ["O", 0.6586, 0.8394, 0.6216], ["Lu", 0.348, 0.0086, 0.6501], ["O", 0.4983, 0.1549, 0.7341], ["Lu", 0.7981, 0.8167, 0.6477], ["O", 0.03, 0.2395, 0.7965], ["O", 0.1794, 0.5279, 0.6776], ["O", 0.7747, 0.8746, 0.9129], ["O", 0.2832, 0.4324, 0.9081], ["O", 0.1894, 0.8568, 0.7368], ["O", 0.5271, 0.1947, 0.6719], ["Lu", 0.2248, 0.7048, 0.7128], ["O", 0.0152, 0.7656, 0.8523], ["O", 0.1768, 0.8369, 0.6232], ["O", 0.2988, 0.7051, 0.907], ["Lu", 0.3383, 0.3175, 0.9383], ["Lu", 0.6711, 0.438, 0.6534], ["O", 0.721, 0.0173, 0.8408], ["O", 0.8152, 0.3606, 0.6708], ["O", 0.34, 0.6718, 0.965], ["Mg", 0.2582, 0.1204, 0.8839], ["O", 0.5682, 0.0429, 0.9096], ["O", 0.2974, 0.7128, 0.8438], ["O", 0.5739, 0.6961, 0.6738], ["Mg", 0.0054, 0.6838, 0.9451], ["O", 0.8272, 0.159, 0.9647], ["O", 0.9196, 0.2147, 0.9003], ["Lu", 0.2039, 0.7991, 0.8733], ["O", 0.3248, 0.5019, 0.7976], ["O", 0.0241, 0.2109, 0.6823], ["O", 0.1619, 0.5145, 0.7433], ["O", 0.6638, 0.3092, 0.6204], ["Mg", 0.5151, 0.8466, 0.684], ["Mg", 0.5613, 0.5758, 0.7056], ["Lu", 0.0927, 0.1051, 0.7751], ["O", 0.326, 0.1474, 0.9648], ["O", 0.5003, 0.5046, 0.9632], ["O", 0.816, 0.6497, 0.6257], ["Mg", 0.5357, 0.1655, 0.9395], ["O", 0.1542, 0.4042, 0.8562], ["Lu", 0.8076, 0.7664, 0.7812], ["Mg", 0.1495, 0.9843, 0.9439], ["O", 0.651, 0.8309, 0.9644], ["O", 0.9372, 0.4355, 0.7965], ["O", 0.0197, 0.5196, 0.6228], ["O", 0.5143, 0.4875, 0.6232], ["Lu", 0.691, 0.24, 0.7077], ["O", 0.7279, 0.321, 0.859], ["Lu", 0.1839, 0.5159, 0.9383], ["Mg", 0.9237, 0.0835, 0.8288], ["Lu", 0.0832, 0.9506, 0.7153], ["O", 0.8425, 0.1804, 0.6234], ["O", 0.9974, 0.9915, 0.9659], ["Mg", 0.1056, 0.9498, 0.831], ["Mg", 0.978, 0.3535, 0.7632], ["O", 0.6311, 0.4432, 0.6999], ["O", 0.1638, 0.8355, 0.966], ["Lu", 0.5244, 0.835, 0.8216], ["O", 0.9179, 0.9334, 0.7478], ["O", 0.9432, 0.9352, 0.8072], ["O", 0.1728, 0.3433, 0.6243], ["O", 0.6542, 0.3295, 0.9631], ["Lu", 0.8571, 0.055, 0.7088], ["O", 0.2427, 0.0571, 0.7967], ["O", 0.9866, 0.9923, 0.6241], ["O", 0.6043, 0.7369, 0.789], ["O", 0.144, 0.1323, 0.9163], ["O", 0.3307, 0.3629, 0.6776], ["Lu", 0.6066, 0.3986, 0.8794], ["O", 0.2281, 0.0612, 0.6814], ["Lu", 0.4081, 0.2484, 0.706], ["Mg", 0.188, 0.6817, 0.6433], ["O", 0.4122, 0.4836, 0.7331], ["Lu", 0.9088, 0.0758, 0.935], ["Lu", 0.9009, 0.8138, 0.8839], ["O", 0.8627, 0.2305, 0.7326], ["Lu", 0.3988, 0.6451, 0.7606], ["O", 0.4368, 0.7706, 0.7224], ["Lu", 0.4947, 0.8575, 0.9366], ["Lu", 0.3424, 0.5845, 0.8731], ["Lu", 0.732, 0.3648, 0.8125], ["Lu", 0.3865, 0.007, 0.7679], ["O", 0.5345, 0.6634, 0.8486], ["O", 0.2983, 0.0106, 0.8565], ["O", 0.4493, 0.2479, 0.9076], ["Lu", 0.5147, 0.5233, 0.8153], ["O", 0.3162, 0.1591, 0.6229], ["O", 0.5505, 0.1664, 0.7997], ["O", 0.0611, 0.0724, 0.8597], ["O", 0.8422, 0.6733, 0.9652], ["O", 0.1734, 0.3404, 0.9642], ["Mg", 0.6712, 0.1546, 0.6451], ["Lu", 0.9906, 0.3552, 0.6522], ["Lu", 0.6867, 0.6753, 0.9397], ["O", 0.902, 0.897, 0.6879], ["O", 0.7162, 0.5492, 0.7994], ["Lu", 0.1964, 0.3792, 0.7115], ["O", 0.4732, 0.3444, 0.8428], ["O", 0.0142, 0.5185, 0.9627], ["Lu", 0.1529, 0.162, 0.651], ["O", 0.4085, 0.8345, 0.7845], ["O", 0.0672, 0.8217, 0.9112], ["O", 0.6816, 0.0455, 0.6857], ["O", 0.1823, 0.1742, 0.7321], ["O", 0.7325, 0.602, 0.8997], ["Lu", 0.7277, 0.138, 0.8777], ["Mg", 0.4031, 0.1512, 0.8255], ["Lu", 0.1345, 0.468, 0.8162], ["O", 0.5083, 0.0066, 0.6225], ["O", 0.4885, 0.9988, 0.9657], ["O", 0.3182, 0.8219, 0.6738], ["Lu", 0.3839, 0.5393, 0.6484]]}, "definitions": "The barrier for holes is the channel's valence edge less the insulator's, and that for electrons is the insulator's conduction edge less the channel's. By our own rule, the glass's valence edge passes over one filled level for every 20 anions, which in oxides usually puts it 0.2 to 0.7 eV under the highest, and with nitrogen can put it further. Its conduction edge passes over up to as many empty levels that are spread over fewer than ten atoms.", "run_times": ["r²SCAN and HSE06 on the channel's crystal (8 atoms): 8 s on 16 vCPUs (Intel Xeon).", "melt, quench and vibrations of the glass with PET-MAD, 6 runs (108 atoms): 1,909 to 2,036 s each on 4 vCPUs (AMD EPYC).", "r²SCAN relaxation of the glass in the DFT code, 6 runs (108 atoms): 130 to 658 s each on 16 vCPUs (AMD EPYC, Intel Xeon).", "levels of the glass in the DFT code, once with HSE06 and twice with dielectric-dependent PBE0, 6 runs (108 atoms): 650 to 868 s each on 16 vCPUs (AMD EPYC, Intel Xeon).", "melt and quench of the insulator on the channel with PET-MAD, 10 runs (281 atoms): 825 to 1,439 s each on 16 vCPUs (AMD EPYC, Intel Xeon).", "r²SCAN relaxation of the stack in the DFT code, 10 runs (377 atoms): 277 to 1,169 s each on 16 vCPUs (Intel Xeon)."]}